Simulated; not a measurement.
{"formula": "KSrCoH6", "space_group": "F-43m", "property": "point defect", "of": {"defect": "La on Sr's site"}, "method": {"name": "HSE06 supercell at one k-point, with the atoms held where r²SCAN left them after a search in PBEsol, and corrected for its size", "program": "VASP 6.6.1, with our DFT code for the band gap and the permittivities, and pydefect 0.10.1 for the correction"}, "notes": ["Only the nearest neighbours are listed, so longer bonds may be left out.", "HSE06 may make the gap of a non-magnetic compound of Co far too wide, as it does pyrite's by over 1 eV, so levels may lie nearer one edge or both than is given.", "The remaining notes are on the crystal's structure and ground state.", "The gap in r²SCAN is typically 20 to 30% too narrow, by our tests."], "caution": "Some of these results are doubtful; see the notes after them.", "structure": {"cell": {"a": 7.536}, "sites": [["K", "4a", 0, 0, 0], ["Sr", "4b", 0.5, 0.5, 0.5], ["Co", "4c", 0.25, 0.25, 0.25], ["H", "24g", 0.0448, 0.25, 0.25]], "relaxed_in": "r²SCAN", "starting_structure": "a calculated one, made by putting other elements into a structure from the Materials Project or the Crystallography Open Database and relaxing it with the learned potential PET-OMat"}, "values": {"host_band_gap_eV": 4.38, "stable_charges": [1, 0], "further_charges_may_be_stable": true, "transition_levels": [{"charges": "+1/0", "above_valence_band_eV": 3.94, "below_conduction_band_eV": 0.44}]}, "ground_state": {"method": "r²SCAN", "program": "our DFT code", "energy_above_hull_meV_per_atom": 0, "magnetic_order": "none"}, "notes_on_the_results": {"notes": ["Charges from +1 to −3 were calculated, in a supercell of 72 atoms whose images lie 10.7 Å apart. There, at one mean-value k-point, away from Γ, VASP relaxed 19 defect structures with PBEsol, and then, with r²SCAN, the best at each charge that the defect held. A relaxation stops, often at its first step in the second functional, once it is predicted to gain under 4 meV more in the first or 8 meV in the second, and that gain is counted. One that runs out of steps may have up to 50 meV left. The size correction (after Kumagai and Oba) uses a static permittivity of 7.7.", "VASP then ran HSE06 on two of the defect's structures and on the perfect cell, with the atoms held. Those are the states that were stable in r²SCAN or might become so, with any other spin that lay lowest in PBEsol but that neither of the two could hold, and the hybrid hasn't tested any other charge. The valence-band top is the perfect cell's highest level, moved by r²SCAN's step from its k-point to the true top, and the gap of 4.4 eV is HSE06's by our DFT code.", "As the Fermi level rises through the gap, the defect's charge goes from +1 to 0. (+1/0) lies 3.94 eV above the valence-band top and 0.44 eV below the conduction-band bottom. No negative state was found to be stable in the gap (but no starting structure put a second electron into the first one's distortion).", "Counting from the valence-band top, the study from r²SCAN's energies, in the same gap, has (+1/0) at 3.65 eV. That study's energy at a charge of 0 isn't plain r²SCAN's, whose self-interaction tends to spread a carrier. The trapped electron's energy is taken from its orbital, as calculated in the same structure without that carrier. Not all of that study's levels are settled.", "At a charge of +1, it has 12 H at 2.60 Å and 4 Co at 3.17 Å, where Sr had 12 H at 2.69 Å and 4 Co at 3.26 Å. At a charge of 0, with one unpaired electron and 53% of the atoms' spin on one Co, it has 12 H at 2.48 to 2.68 Å and 4 Co at 3.12 to 3.24 Å, where Sr had 12 H at 2.69 Å and 4 Co at 3.26 Å.", "With self-interaction taken out, the study in r²SCAN traps an electron 0.72 eV from the conduction-band bottom, at a charge of 0. Methods can differ by half an eV or more on such a carrier, even on one structure.", "Where La has a partly filled d or f shell, its levels are less sure, since its structures and spins come from semilocal functionals, and a hybrid too can misplace such a shell. At a charge of −1 the extra electrons spread widely from each of the search's usual starting structures that settled in PBEsol, whose conduction band lies too low. So four distorted starting structures were relaxed again at a k-point where that band lies 0.22 eV higher. None gave a settled structure with those electrons localised in the gap. A DX centre isn't ruled out."], "on_the_method": {"known_error": "Twenty donors' levels were 0.13 eV from measured ones on average, but the eight deeper than 0.1 eV were 0.3 off and the worst 1.2."}}, "run_times": {"this_property": ["Our DFT code, r²SCAN single point (9 atoms, 5×5×5 k-mesh): 6 s on 4 vCPUs (Intel Xeon).", "Our DFT code, HSE06 single point with band energies (9 atoms, 5×5×5 k-mesh, bands at 2 k-points): 15 s on 16 vCPUs (Intel Xeon).", "Our DFT code, r²SCAN single point with band energies (9 atoms, 6×6×6 k-mesh, bands at 4 k-points): 9 s on 4 vCPUs (Intel Xeon).", "Our DFT code, r²SCAN DFPT Γ-point phonons, permittivity and Born charges with their ground state (9 atoms, 5×5×5 k-mesh, further k-points of its own for the field's response): 47 s on 4 vCPUs (Intel Xeon).", "pydefect, finite-size charge corrections, 23 runs: 2 to 3 s each on 4 vCPUs (AMD EPYC), summing to 50 s.", "Its runs, timed or not, include those on the perfect crystal, and the semilocal search for the defect's structures."]}}